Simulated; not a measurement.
{"material": "amorphous Al₁O₁.₂₉N₀.₁₄ on Si", "family": "amorphous insulators on silicon, germanium and other cubic channels", "design": {"channel": "Si", "host": "Al", "guest": null, "share": 0.2, "nitrogen": 0.1}, "what": "one periodic stack of amorphous Al₁O₁.₂₉N₀.₁₄ and Si(001), with two interfaces", "formula": "Al58N10O88Si88", "method": "A stack is periodic, with two abrupt interfaces on Si(001), and has no native oxide, interlayer, hydrogen or fixed charge. The insulator has just enough extra anions to take the electrons of the faces' cut bonds. The insulator was melted and quenched between the faces by the learned potential PET-MAD, with every mass set to 25 u, under restraints that keep the channel whole, its back bonds free of anions, the anions apart and the film unpolarised. Then r²SCAN relaxed it for up to about eight steps at one k-point, with the channel's inner planes held, and lined up the two sides by the potentials at their atoms. The insulator's edges are medians over 6 cells of the glass alone, which PET-MAD quenched and r²SCAN relaxed. They are from PBE0 with 1/ε∞ of exact exchange, in one snapshot of PET-MAD's zero-point and 300 K vibrations. The channel's edges are HSE06's at r²SCAN's lattice, with the valence edge raised as spin–orbit coupling raises r²SCAN's. The code is our DFT code, but for the channel's lattice and spin–orbit shift and the glass's ε∞, which are VASP's.", "check_against_measurements": {"summary": "This method failed its check, against internal photoemission from one group on 12 channels and photoemission from seven groups on silicon. Between channels, a change in the insulator's conduction edge over the channel's valence edge was 0.68 eV off (root mean square), where 0.5 was allowed and predicting no change gives 0.70. A change of insulator was 0.69 eV off for electrons, against 0.64, and 0.87 for holes, against 0.92. Without silica, both were about twice as far off as predicting no change. Against internal photoemission, the conduction edges of insulators other than silica lay 0.5 eV too low on silicon, on average, and 0.5 eV too high on germanium. Barriers for holes were 0.7 eV too high on average, and Al₂O₃'s and HfO₂'s on silicon 0.9 to 2.3 eV too high. Nine of the alloy channels weren't compared, SiGe among them. The channel's gap, which the barrier for electrons subtracts, is unchecked, as are the density, the permittivity and the bonds.", "properties": {}}, "caveats": ["The potential feels no long-range field, and it sets where the ions near the interface end up, and so the interface's dipole. Melting eight pairs again in r²SCAN moved their mean barriers by up to 0.7 eV, and the standard errors leave that out.", "A stack has a gap if r²SCAN gives it over 0.3 eV at its one k-point. The others are averaged in, and the mean is unsound if they are the majority.", "By our own rule, a cell is partly crystallised if its cations' strongest Bragg peak is over half a perfect crystal's. Glassy ones have 0.15 to 0.4 of it, and some lie between.", "The hybrid's gaps of these glasses can miss those of real films by about 2 eV either way. Silica's is 9.9 eV against a measured 8.9 (Afanas'ev and Stesmans, 2000)."], "why_null": "On silicon, melts by this potential put the conduction edges of Al₂O₃, AlN and ZrO₂ 0.9 to 1.7 eV below those from internal photoemission, so such melts' barriers are left null where the cations are mostly Al or mostly Zr.", "against_photoemission": "This very pair wasn't compared. In the check's Al₂O₃ on Si, the insulator's conduction edge over the channel's valence edge is 1.37 eV below the median of 4 series of measurements (whose values span 0.6 eV), and the barrier for holes is 1.87 eV above the median of 6 series of measurements (whose values span 1.0 eV). Nitrogen moves the valence edge, and this design may miss by another amount.", "this_stack": {"electron_barrier_ev": null, "hole_barrier_ev": null, "r2scan_gap_at_one_k_point_ev": 0.268}, "mean_of_all_stacks": {"electron_barrier_ev": null, "hole_barrier_ev": null, "percent_with_a_gap": 60.0}, "partly_crystallised": false, "strongest_bragg_peak_of_the_cations": 0.21, "mean_atom_of_the_channel_faces": {"bonds_to_insulator_anions": 1.812, "bonds_to_insulator_cations": 0.0, "bonds_along_the_face": 0.125, "share_with_under_four_bonds": 0.062}, "largest_force_left_ev_angstrom": 0.055, "quench_ps": 13.8, "structure_from_learned_potential": {"lattice_angstrom": [[10.88, 0.0, 0.0], [0.0, 10.88, 0.0], [0.0, 0.0, 31.661]], "sites_fractional": [["Si", 0.0489, 0.0443, 0.4264], ["Si", 0.2089, 0.2134, 0.4333], ["Si", 0.0175, 0.5039, 0.4279], ["Si", 0.2238, 0.7201, 0.4344], ["Si", 0.5089, 0.0218, 0.433], ["Si", 0.7345, 0.2157, 0.4276], ["Si", 0.5274, 0.5243, 0.4276], ["Si", 0.7342, 0.7317, 0.438], ["Si", 0.1286, 0.3671, 0.3854], ["Si", 0.3685, 0.1275, 0.3889], ["Si", 0.1315, 0.8743, 0.3885], ["Si", 0.3752, 0.6279, 0.3874], ["Si", 0.6326, 0.3739, 0.387], ["Si", 0.8813, 0.1184, 0.3844], ["Si", 0.624, 0.8738, 0.3913], ["Si", 0.8748, 0.6267, 0.3899], ["Si", 0.9988, 0.2506, 0.3424], ["Si", 0.253, 0.9987, 0.3442], ["Si", 0.9992, 0.7524, 0.3456], ["Si", 0.2533, 0.4985, 0.3441], ["Si", 0.498, 0.2518, 0.3452], ["Si", 0.7488, 0.9933, 0.3445], ["Si", 0.5004, 0.7536, 0.345], ["Si", 0.7542, 0.5018, 0.3444], ["Si", 0.125, 0.125, 0.3007], ["Si", 0.375, 0.375, 0.3007], ["Si", 0.125, 0.625, 0.3007], ["Si", 0.375, 0.875, 0.3007], ["Si", 0.625, 0.125, 0.3007], ["Si", 0.875, 0.375, 0.3007], ["Si", 0.625, 0.625, 0.3007], ["Si", 0.875, 0.875, 0.3007], ["Si", 0.0, 0.0, 0.2577], ["Si", 0.25, 0.25, 0.2577], ["Si", 0.0, 0.5, 0.2577], ["Si", 0.25, 0.75, 0.2577], ["Si", 0.5, 0.0, 0.2577], ["Si", 0.75, 0.25, 0.2577], ["Si", 0.5, 0.5, 0.2577], ["Si", 0.75, 0.75, 0.2577], ["Si", 0.125, 0.375, 0.2148], ["Si", 0.375, 0.125, 0.2148], ["Si", 0.125, 0.875, 0.2148], ["Si", 0.375, 0.625, 0.2148], ["Si", 0.625, 0.375, 0.2148], ["Si", 0.875, 0.125, 0.2148], ["Si", 0.625, 0.875, 0.2148], ["Si", 0.875, 0.625, 0.2148], ["Si", 0.0, 0.25, 0.1718], ["Si", 0.25, 0.0, 0.1718], ["Si", 0.0, 0.75, 0.1718], ["Si", 0.25, 0.5, 0.1718], ["Si", 0.5, 0.25, 0.1718], ["Si", 0.75, 0.0, 0.1718], ["Si", 0.5, 0.75, 0.1718], ["Si", 0.75, 0.5, 0.1718], ["Si", 0.125, 0.125, 0.1289], ["Si", 0.375, 0.375, 0.1289], ["Si", 0.125, 0.625, 0.1289], ["Si", 0.375, 0.875, 0.1289], ["Si", 0.625, 0.125, 0.1289], ["Si", 0.875, 0.375, 0.1289], ["Si", 0.625, 0.625, 0.1289], ["Si", 0.875, 0.875, 0.1289], ["Si", 0.9982, 0.0091, 0.0834], ["Si", 0.2398, 0.256, 0.084], ["Si", 0.0024, 0.5027, 0.0869], ["Si", 0.2548, 0.7478, 0.0836], ["Si", 0.5002, 0.9985, 0.084], ["Si", 0.7472, 0.2498, 0.0858], ["Si", 0.4966, 0.5027, 0.0869], ["Si", 0.7443, 0.7569, 0.0875], ["Si", 0.1202, 0.3909, 0.0384], ["Si", 0.373, 0.1318, 0.0428], ["Si", 0.1251, 0.8754, 0.0417], ["Si", 0.3838, 0.6232, 0.0391], ["Si", 0.6193, 0.3767, 0.0453], ["Si", 0.8725, 0.142, 0.0383], ["Si", 0.6271, 0.8745, 0.0394], ["Si", 0.8749, 0.6326, 0.0489], ["Si", 0.9573, 0.3102, 0.9958], ["Si", 0.2606, 0.9945, 0.0028], ["Si", 0.9757, 0.7666, 0.0027], ["Si", 0.2771, 0.4855, 0.9933], ["Si", 0.4801, 0.273, 0.0001], ["Si", 0.7746, 0.9848, 0.9982], ["Si", 0.5391, 0.7149, 0.9957], ["Si", 0.7481, 0.5099, 0.0083], ["N", 0.9348, 0.2337, 0.7369], ["Al", 0.7574, 0.6301, 0.6018], ["Al", 0.4132, 0.8155, 0.6671], ["O", 0.9357, 0.9491, 0.7706], ["Al", 0.6987, 0.1789, 0.6411], ["Al", 0.6232, 0.3737, 0.8689], ["Al", 0.4209, 0.8859, 0.9207], ["O", 0.1754, 0.0106, 0.806], ["Al", 0.708, 0.9183, 0.9019], ["Al", 0.3656, 0.31, 0.5891], ["O", 0.7702, 0.6883, 0.6516], ["O", 0.541, 0.4423, 0.8232], ["O", 0.0196, 0.7043, 0.9598], ["O", 0.5413, 0.2008, 0.9621], ["O", 0.0027, 0.4246, 0.5427], ["O", 0.2414, 0.4711, 0.5184], ["O", 0.4878, 0.7064, 0.8005], ["N", 0.2582, 0.7965, 0.7916], ["O", 0.0474, 0.9208, 0.909], ["Al", 0.4848, 0.5074, 0.5683], ["O", 0.122, 0.8932, 0.716], ["N", 0.2725, 0.7552, 0.4828], ["Al", 0.8113, 0.3507, 0.5953], ["Al", 0.3173, 0.9305, 0.8198], ["O", 0.3954, 0.6313, 0.5493], ["Al", 0.505, 0.1367, 0.8264], ["Al", 0.1742, 0.2156, 0.6264], ["O", 0.9556, 0.2374, 0.8774], ["N", 0.3053, 0.8709, 0.8761], ["Al", 0.4159, 0.2134, 0.7553], ["O", 0.4349, 0.8708, 0.5514], ["O", 0.3242, 0.9556, 0.6598], ["Al", 0.6106, 0.1366, 0.9179], ["O", 0.1427, 0.3853, 0.8874], ["O", 0.8261, 0.785, 0.9055], ["O", 0.4772, 0.7699, 0.9532], ["O", 0.1874, 0.1398, 0.6868], ["O", 0.542, 0.8435, 0.6258], ["O", 0.0182, 0.2016, 0.5227], ["Al", 0.6207, 0.1272, 0.7274], ["O", 0.6009, 0.6135, 0.5841], ["Al", 0.079, 0.247, 0.703], ["O", 0.5638, 0.0818, 0.6423], ["Al", 0.3635, 0.3729, 0.4975], ["O", 0.4581, 0.4535, 0.4645], ["O", 0.9159, 0.4839, 0.8853], ["O", 0.7903, 0.7871, 0.4813], ["O", 0.3603, 0.7034, 0.6264], ["O", 0.5889, 0.0944, 0.5573], ["O", 0.3482, 0.1782, 0.807], ["O", 0.3448, 0.5604, 0.7647], ["Al", 0.8622, 0.6387, 0.692], ["O", 0.772, 0.315, 0.5427], ["O", 0.8982, 0.47, 0.6902], ["Al", 0.9972, 0.5677, 0.5719], ["O", 0.2097, 0.2862, 0.5759], ["O", 0.6836, 0.8857, 0.5532], ["Al", 0.2738, 0.5644, 0.6293], ["Al", 0.1923, 0.9712, 0.9037], ["O", 0.8664, 0.69, 0.5637], ["O", 0.6274, 0.7946, 0.8699], ["N", 0.4744, 0.3462, 0.5444], ["O", 0.0919, 0.2717, 0.8152], ["O", 0.7248, 0.2884, 0.9098], ["O", 0.8797, 0.8789, 0.9932], ["Al", 0.4721, 0.7436, 0.5855], ["Al", 0.1017, 0.88, 0.7724], ["O", 0.4598, 0.1038, 0.7162], ["O", 0.9915, 0.474, 0.8064], ["Al", 0.9826, 0.6277, 0.8267], ["O", 0.7251, 0.0022, 0.722], ["O", 0.857, 0.4994, 0.6028], ["O", 0.7263, 0.4251, 0.7495], ["Al", 0.1952, 0.1578, 0.8272], ["Al", 0.0198, 0.3451, 0.7731], ["O", 0.8263, 0.6798, 0.8274], ["N", 0.5769, 0.202, 0.7781], ["O", 0.4779, 0.9724, 0.8185], ["Al", 0.9256, 0.0859, 0.63], ["O", 0.8036, 0.2449, 0.4699], ["Al", 0.1012, 0.8456, 0.5752], ["Al", 0.1942, 0.5388, 0.8958], ["Al", 0.1409, 0.9902, 0.6679], ["Al", 0.1373, 0.3304, 0.5275], ["O", 0.1195, 0.6098, 0.4415], ["O", 0.3172, 0.583, 0.8563], ["O", 0.0827, 0.3272, 0.6546], ["O", 0.9594, 0.4251, 0.4651], ["O", 0.0393, 0.2428, 0.9593], ["O", 0.7337, 0.0176, 0.9498], ["Al", 0.0919, 0.2403, 0.9089], ["O", 0.8013, 0.7399, 0.7316], ["O", 0.6517, 0.3031, 0.6079], ["O", 0.96, 0.92, 0.5527], ["Al", 0.6326, 0.9688, 0.605], ["Al", 0.411, 0.0909, 0.6626], ["Al", 0.0059, 0.3839, 0.8542], ["O", 0.5419, 0.9855, 0.9106], ["O", 0.1172, 0.6913, 0.5531], ["Al", 0.4271, 0.5582, 0.8141], ["Al", 0.8287, 0.8249, 0.5346], ["N", 0.4557, 0.9762, 0.4802], ["O", 0.3446, 0.2044, 0.6302], ["Al", 0.8531, 0.7985, 0.7828], ["O", 0.2403, 0.542, 0.9482], ["O", 0.229, 0.5162, 0.6802], ["Al", 0.8035, 0.2024, 0.8675], ["N", 0.8472, 0.4196, 0.9771], ["Al", 0.9945, 0.7712, 0.9101], ["O", 0.6825, 0.5207, 0.8937], ["Al", 0.669, 0.8425, 0.73], ["Al", 0.2373, 0.7298, 0.847], ["Al", 0.1429, 0.7607, 0.6843], ["O", 0.5123, 0.8062, 0.7177], ["O", 0.7311, 0.0614, 0.8724], ["O", 0.6938, 0.8578, 0.7864], ["O", 0.0267, 0.6511, 0.6882], ["O", 0.1914, 0.1295, 0.8848], ["Al", 0.7401, 0.672, 0.8748], ["O", 0.3751, 0.3716, 0.9843], ["Al", 0.9013, 0.3215, 0.5055], ["Al", 0.0603, 0.4913, 0.6669], ["O", 0.1889, 0.9513, 0.5389], ["Al", 0.807, 0.4323, 0.9208], ["O", 0.1098, 0.5486, 0.6151], ["O", 0.6282, 0.6243, 0.4467], ["O", 0.7036, 0.2318, 0.6942], ["O", 0.1329, 0.3769, 0.7358], ["Al", 0.5538, 0.9624, 0.5269], ["N", 0.0918, 0.6675, 0.8715], ["O", 0.9637, 0.0389, 0.6814], ["O", 0.6223, 0.1212, 0.4402], ["Al", 0.8898, 0.0541, 0.7308], ["O", 0.6496, 0.611, 0.9848], ["O", 0.5349, 0.2236, 0.8727], ["N", 0.2442, 0.2614, 0.4824], ["O", 0.3832, 0.4591, 0.6104], ["Al", 0.2783, 0.4551, 0.7282], ["O", 0.0104, 0.993, 0.4723], ["O", 0.0834, 0.082, 0.6148], ["Al", 0.3719, 0.7269, 0.753], ["Al", 0.8135, 0.3448, 0.7135], ["O", 0.3805, 0.3394, 0.7285], ["O", 0.0112, 0.7433, 0.7876], ["Al", 0.648, 0.353, 0.7881], ["O", 0.2982, 0.7389, 0.7023], ["O", 0.1169, 0.8439, 0.6334], ["Al", 0.3256, 0.895, 0.5089], ["Al", 0.5711, 0.8332, 0.8198], ["O", 0.8645, 0.2371, 0.6296], ["O", 0.7445, 0.3158, 0.8323], ["Al", 0.618, 0.2547, 0.5541], ["Al", 0.0483, 0.0384, 0.5229], ["O", 0.2919, 0.9692, 0.9521], ["Al", 0.2489, 0.6336, 0.5229], ["O", 0.7751, 0.0325, 0.6207]]}, "structure_after_r2scan": {"lattice_angstrom": [[10.88, 0.0, 0.0], [0.0, 10.88, 0.0], [0.0, 0.0, 31.661]], "sites_fractional": [["Si", 0.0478, 0.0434, 0.4273], ["Si", 0.2063, 0.2095, 0.4345], ["Si", 0.0154, 0.5026, 0.4284], ["Si", 0.2228, 0.718, 0.4351], ["Si", 0.5073, 0.0207, 0.4338], ["Si", 0.734, 0.2139, 0.4279], ["Si", 0.5257, 0.5231, 0.4283], ["Si", 0.7319, 0.7302, 0.4383], ["Si", 0.1286, 0.3649, 0.3855], ["Si", 0.3665, 0.1276, 0.3885], ["Si", 0.1306, 0.8741, 0.3887], ["Si", 0.3744, 0.6269, 0.3874], ["Si", 0.6316, 0.3736, 0.3874], ["Si", 0.8817, 0.1172, 0.3844], ["Si", 0.6232, 0.8725, 0.3909], ["Si", 0.8724, 0.6265, 0.3894], ["Si", 0.9982, 0.2499, 0.3424], ["Si", 0.252, 0.9976, 0.344], ["Si", 0.9989, 0.7519, 0.3461], ["Si", 0.2521, 0.4976, 0.3448], ["Si", 0.4978, 0.2513, 0.3458], ["Si", 0.7484, 0.9934, 0.3451], ["Si", 0.4994, 0.7522, 0.3449], ["Si", 0.7527, 0.5006, 0.3443], ["Si", 0.125, 0.125, 0.3007], ["Si", 0.375, 0.375, 0.3007], ["Si", 0.125, 0.625, 0.3007], ["Si", 0.375, 0.875, 0.3007], ["Si", 0.625, 0.125, 0.3007], ["Si", 0.875, 0.375, 0.3007], ["Si", 0.625, 0.625, 0.3007], ["Si", 0.875, 0.875, 0.3007], ["Si", 0.0, 0.0, 0.2577], ["Si", 0.25, 0.25, 0.2577], ["Si", 0.0, 0.5, 0.2577], ["Si", 0.25, 0.75, 0.2577], ["Si", 0.5, 0.0, 0.2577], ["Si", 0.75, 0.25, 0.2577], ["Si", 0.5, 0.5, 0.2577], ["Si", 0.75, 0.75, 0.2577], ["Si", 0.125, 0.375, 0.2148], ["Si", 0.375, 0.125, 0.2148], ["Si", 0.125, 0.875, 0.2148], ["Si", 0.375, 0.625, 0.2148], ["Si", 0.625, 0.375, 0.2148], ["Si", 0.875, 0.125, 0.2148], ["Si", 0.625, 0.875, 0.2148], ["Si", 0.875, 0.625, 0.2148], ["Si", 0.0, 0.25, 0.1718], ["Si", 0.25, 0.0, 0.1718], ["Si", 0.0, 0.75, 0.1718], ["Si", 0.25, 0.5, 0.1718], ["Si", 0.5, 0.25, 0.1718], ["Si", 0.75, 0.0, 0.1718], ["Si", 0.5, 0.75, 0.1718], ["Si", 0.75, 0.5, 0.1718], ["Si", 0.125, 0.125, 0.1289], ["Si", 0.375, 0.375, 0.1289], ["Si", 0.125, 0.625, 0.1289], ["Si", 0.375, 0.875, 0.1289], ["Si", 0.625, 0.125, 0.1289], ["Si", 0.875, 0.375, 0.1289], ["Si", 0.625, 0.625, 0.1289], ["Si", 0.875, 0.875, 0.1289], ["Si", 0.9981, 0.0085, 0.0837], ["Si", 0.2395, 0.2549, 0.0844], ["Si", 0.0036, 0.5015, 0.0871], ["Si", 0.2574, 0.7464, 0.0838], ["Si", 0.5012, 0.995, 0.0842], ["Si", 0.7479, 0.2482, 0.0859], ["Si", 0.4974, 0.5005, 0.087], ["Si", 0.7455, 0.7554, 0.0877], ["Si", 0.1205, 0.3887, 0.0385], ["Si", 0.3735, 0.1293, 0.0435], ["Si", 0.1229, 0.8711, 0.0423], ["Si", 0.3835, 0.6197, 0.0391], ["Si", 0.619, 0.3733, 0.0455], ["Si", 0.8717, 0.1384, 0.0383], ["Si", 0.6272, 0.871, 0.0393], ["Si", 0.874, 0.6289, 0.0492], ["Si", 0.9587, 0.3049, 0.9968], ["Si", 0.2614, 0.9888, 0.0041], ["Si", 0.9746, 0.7617, 0.0033], ["Si", 0.2777, 0.4809, 0.9942], ["Si", 0.4801, 0.2687, 0.0007], ["Si", 0.7749, 0.9799, 0.9988], ["Si", 0.5408, 0.7089, 0.9966], ["Si", 0.7489, 0.5049, 0.0088], ["N", 0.9351, 0.2249, 0.7372], ["Al", 0.7559, 0.6245, 0.6023], ["Al", 0.412, 0.8079, 0.6684], ["O", 0.9356, 0.9399, 0.7708], ["Al", 0.6974, 0.1724, 0.6407], ["Al", 0.6219, 0.3643, 0.8698], ["Al", 0.4218, 0.8761, 0.9207], ["O", 0.1736, 0.0015, 0.8069], ["Al", 0.7075, 0.9103, 0.9026], ["Al", 0.3646, 0.3036, 0.5898], ["O", 0.7699, 0.6816, 0.6521], ["O", 0.5403, 0.4327, 0.8239], ["O", 0.0177, 0.6959, 0.9608], ["O", 0.5391, 0.1961, 0.9624], ["O", 0.0011, 0.4207, 0.5428], ["O", 0.2384, 0.4677, 0.5184], ["O", 0.4866, 0.6978, 0.8017], ["N", 0.2566, 0.788, 0.7925], ["O", 0.0477, 0.9106, 0.9098], ["Al", 0.4826, 0.5027, 0.5693], ["O", 0.1216, 0.8854, 0.7167], ["N", 0.2718, 0.7512, 0.4835], ["Al", 0.8104, 0.3454, 0.5953], ["Al", 0.316, 0.9219, 0.8202], ["O", 0.3922, 0.6268, 0.5508], ["Al", 0.5047, 0.1277, 0.8266], ["Al", 0.1726, 0.209, 0.627], ["O", 0.9541, 0.2295, 0.8793], ["N", 0.3049, 0.8623, 0.8768], ["Al", 0.4152, 0.2056, 0.7556], ["O", 0.4334, 0.8667, 0.5522], ["O", 0.3232, 0.948, 0.6609], ["Al", 0.6093, 0.1282, 0.9191], ["O", 0.1424, 0.3765, 0.8881], ["O", 0.8251, 0.7764, 0.9064], ["O", 0.4776, 0.7621, 0.9539], ["O", 0.1845, 0.1321, 0.6872], ["O", 0.5403, 0.8366, 0.627], ["O", 0.0167, 0.1981, 0.5233], ["Al", 0.62, 0.1193, 0.7272], ["O", 0.5991, 0.6086, 0.5848], ["Al", 0.0794, 0.2417, 0.7038], ["O", 0.5621, 0.0757, 0.6422], ["Al", 0.3614, 0.3708, 0.4981], ["O", 0.4548, 0.4528, 0.4649], ["O", 0.9154, 0.4752, 0.8862], ["O", 0.7882, 0.7861, 0.4814], ["O", 0.3594, 0.6964, 0.6277], ["O", 0.5878, 0.0923, 0.5568], ["O", 0.347, 0.1699, 0.8076], ["O", 0.3442, 0.5521, 0.7655], ["Al", 0.8617, 0.6313, 0.6926], ["O", 0.7693, 0.3137, 0.5424], ["O", 0.898, 0.4624, 0.6908], ["Al", 0.9961, 0.5631, 0.5724], ["O", 0.2081, 0.2818, 0.5768], ["O", 0.681, 0.8808, 0.5542], ["Al", 0.2729, 0.5576, 0.6302], ["Al", 0.1917, 0.9623, 0.9043], ["O", 0.864, 0.6852, 0.5638], ["O", 0.6265, 0.7863, 0.8708], ["N", 0.4718, 0.3427, 0.5448], ["O", 0.0879, 0.2607, 0.8163], ["O", 0.7238, 0.2793, 0.9107], ["O", 0.8806, 0.8748, 0.9927], ["Al", 0.4698, 0.7388, 0.5865], ["Al", 0.101, 0.8702, 0.773], ["O", 0.4591, 0.0969, 0.7162], ["O", 0.9909, 0.4647, 0.8075], ["Al", 0.9813, 0.6187, 0.8275], ["O", 0.7241, 0.994, 0.7227], ["O", 0.8565, 0.4942, 0.6033], ["O", 0.7286, 0.4145, 0.7506], ["Al", 0.1935, 0.1486, 0.8278], ["Al", 0.0186, 0.3358, 0.774], ["O", 0.8255, 0.672, 0.8284], ["N", 0.5761, 0.1929, 0.7784], ["O", 0.4767, 0.9633, 0.819], ["Al", 0.9238, 0.078, 0.6301], ["O", 0.8061, 0.2394, 0.4698], ["Al", 0.0989, 0.8414, 0.5759], ["Al", 0.1935, 0.5302, 0.8966], ["Al", 0.1378, 0.9826, 0.6685], ["Al", 0.1355, 0.3261, 0.5286], ["O", 0.1171, 0.609, 0.4408], ["O", 0.316, 0.5742, 0.8569], ["O", 0.0826, 0.3215, 0.6555], ["O", 0.9555, 0.4253, 0.4654], ["O", 0.0415, 0.2355, 0.9606], ["O", 0.7315, 0.012, 0.9504], ["Al", 0.092, 0.232, 0.9099], ["O", 0.8007, 0.7313, 0.7324], ["O", 0.6511, 0.2979, 0.6081], ["O", 0.9575, 0.9157, 0.5532], ["Al", 0.6312, 0.9604, 0.6063], ["Al", 0.4097, 0.0832, 0.6627], ["Al", 0.0049, 0.3748, 0.8553], ["O", 0.5408, 0.9776, 0.9111], ["O", 0.1143, 0.6878, 0.5535], ["Al", 0.4267, 0.5493, 0.8148], ["Al", 0.826, 0.8208, 0.5353], ["N", 0.4539, 0.9735, 0.4806], ["O", 0.3425, 0.1968, 0.6306], ["Al", 0.8529, 0.7902, 0.7834], ["O", 0.2408, 0.5364, 0.9488], ["O", 0.2267, 0.509, 0.6809], ["Al", 0.8027, 0.1934, 0.8687], ["N", 0.8475, 0.4128, 0.9779], ["Al", 0.9938, 0.7615, 0.911], ["O", 0.6819, 0.5114, 0.8942], ["Al", 0.6687, 0.834, 0.7308], ["Al", 0.236, 0.7211, 0.8474], ["Al", 0.1425, 0.7535, 0.6849], ["O", 0.5118, 0.7981, 0.7187], ["O", 0.7328, 0.0514, 0.8727], ["O", 0.6933, 0.849, 0.7872], ["O", 0.0258, 0.6442, 0.6887], ["O", 0.1899, 0.1206, 0.8855], ["Al", 0.7389, 0.6635, 0.8758], ["O", 0.3755, 0.3675, 0.9847], ["Al", 0.9001, 0.3191, 0.5061], ["Al", 0.0587, 0.4854, 0.6666], ["O", 0.1864, 0.9471, 0.5396], ["Al", 0.8066, 0.4234, 0.9215], ["O", 0.1093, 0.5428, 0.6153], ["O", 0.6261, 0.6237, 0.4472], ["O", 0.7029, 0.224, 0.6942], ["O", 0.1346, 0.3672, 0.7377], ["Al", 0.552, 0.9592, 0.5277], ["N", 0.0911, 0.6585, 0.8723], ["O", 0.9612, 0.0275, 0.6812], ["O", 0.6191, 0.1218, 0.4396], ["Al", 0.89, 0.0451, 0.7308], ["O", 0.6514, 0.6061, 0.9849], ["O", 0.5349, 0.2136, 0.8731], ["N", 0.2431, 0.2572, 0.4834], ["O", 0.3826, 0.4523, 0.6115], ["Al", 0.2782, 0.4473, 0.7287], ["O", 0.0102, 0.9908, 0.4729], ["O", 0.0818, 0.0758, 0.6151], ["Al", 0.3702, 0.7188, 0.7541], ["Al", 0.814, 0.3361, 0.7137], ["O", 0.3819, 0.3326, 0.729], ["O", 0.0105, 0.734, 0.7886], ["Al", 0.6483, 0.3436, 0.7888], ["O", 0.2971, 0.7312, 0.7034], ["O", 0.1157, 0.8378, 0.6341], ["Al", 0.324, 0.8918, 0.5097], ["Al", 0.5707, 0.8244, 0.8205], ["O", 0.8636, 0.2297, 0.6289], ["O", 0.7433, 0.3058, 0.8332], ["Al", 0.6159, 0.252, 0.5542], ["Al", 0.0463, 0.0348, 0.5239], ["O", 0.291, 0.9624, 0.9537], ["Al", 0.2469, 0.6298, 0.5238], ["O", 0.7732, 0.0251, 0.6214]]}, "definitions": "The barrier for holes is the channel's valence edge less the insulator's, and that for electrons is the insulator's conduction edge less the channel's. By our own rule, the glass's valence edge passes over one filled level for every 20 anions, which in oxides usually puts it 0.2 to 0.7 eV under the highest, and with nitrogen can put it further. Its conduction edge passes over up to as many empty levels that are spread over fewer than ten atoms.", "run_times": ["r²SCAN and HSE06 on the channel's crystal in our DFT code (8 atoms): 26 s on 16 vCPUs (Intel Xeon).", "melt, quench and vibrations of the glass with PET-MAD, 6 runs (124 atoms): 1,336 to 3,092 s each on 4 vCPUs (AMD EPYC, Intel Xeon).", "r²SCAN relaxation of the glass in our DFT code, 6 runs (124 atoms): 96 to 401 s each on 16 vCPUs (AMD EPYC, Intel Xeon).", "levels of the glass in our DFT code, once with HSE06 and twice with dielectric-dependent PBE0, 6 runs (124 atoms): 102 to 258 s each on 16 vCPUs (AMD EPYC, Intel Xeon).", "melt and quench of the insulator on the channel with PET-MAD, 10 runs (244 atoms): 750 to 1,650 s each on 16 vCPUs (AMD EPYC, Intel Xeon).", "r²SCAN relaxation of the stack in our DFT code, 10 runs (244 atoms): 73 to 228 s each on 16 vCPUs (AMD EPYC, Intel Xeon)."]}